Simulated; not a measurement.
{"formula": "Ca8MgCu2", "space_group": "C2/m", "property": "orbital make-up of the electronic states", "method": {"name": "r²SCAN, with Löwdin's projections of the states", "program": "our DFT code", "known_error": "In our tests on 61 crystals, our DFT code and VASP agreed within 0.05 eV on a centre and 1 point on a share nine times in ten, but another choice of orbitals often changes a share by 10 to 60% of itself, and typically moves a centre by 0.1 eV, or by 0.3 for an early metal's d and 0.7 for a metal's p."}, "notes": ["Our DFT code projects the states on free atoms' orbitals, made orthogonal by Löwdin's method, and our own script averages over energy, so counts and shares are approximate.", "A shell's centre is the mean energy of the middle 80% of its filled states, over all its element's atoms, and its marks are the means around their 10% and 90% points. Its count includes its share of the bonds, so a formally empty shell has one too.", "Energies are from the Fermi level, and states are counted down to −12 eV. A shell may have gaps between its marks, so its centre is a mean and needn't be a level. Weight in a distant band can pull a mark far out, and the centre too.", "Densities of states are of both spins, and are converged to about 5%, except beside narrow peaks and in dips. Those at the Fermi level are averaged over about 0.1 eV, so beside a steep edge they take in its tail.", "The rest of the states lies in shells that aren't named, such as most elements' outer s, or in no orbital, as between the atoms. Most metals' empty p shells aren't projected on, so their neighbours' counts and shares take in part of that weight.", "The empty d shell of Ca is projected on for the shares, and not for the counts.", "The d shell of Ca is wide enough to take in part of the neighbours' states, so its weight at the Fermi level can be too high."], "structure": {"cell": {"a": 9.388, "b": 13.734, "c": 5.86, "beta": 104.09}, "sites": [["Ca", "4g", 0, 0.2483, 0], ["Ca", "4i", 0.3823, 0, 0.2], ["Ca", "8j", 0.1954, 0.1316, 0.5852], ["Mg", "2a", 0, 0, 0], ["Cu", "4h", 0, 0.3159, 0.5]], "relaxed_in": "r²SCAN", "starting_structure": "a calculated one from the Alexandria database"}, "values": {"filled_shells": {"Cu 3d": {"electrons_per_atom": 9.9, "centre_eV": -2.92, "lower_mark_eV": -3.0, "upper_mark_eV": -2.8}}, "states_at_the_fermi_level_per_eV_per_atom": 0.73, "mean_states_per_eV_per_atom_in_ranges_from_the_fermi_level": {"−1.5 to 0 eV": 0.58, "−0.3 to 0 eV": 0.82, "0 to 0.3 eV": 0.77, "0 to 1.5 eV": 1.1}, "shares_at_the_fermi_level_percent": {"Ca 3d": 61, "Cu 3d": 1, "the rest": 38}, "states_at_the_fermi_level_per_eV_per_atom_of_its_element": {"Ca 3d": 0.61, "Cu 3d": 0.042}}, "ground_state": {"method": "r²SCAN", "program": "our DFT code", "energy_above_hull_meV_per_atom": 67, "magnetic_order": "none"}, "notes_on_the_results": {"notes": ["Within 1.5 eV of the Fermi level the density of states, per eV and atom and averaged over about 0.1 eV, is highest (1.43) at +1.00 eV. Within 1.5 eV of the Fermi level it is lowest (0.34) at −1.35 eV."]}, "run_times": {"this_property": ["Our DFT code, r²SCAN single point with density of states, 2 runs (11 atoms, 150 k-points, 972-point k-mesh for the density of states): 52 to 56 s each on 16 vCPUs (AMD EPYC).", "Of these, the runs added for the analysis of the shells (methods run: r²SCAN) used 14 vCPU-minutes.", "Of these, the runs added for the analysis of the Fermi level (methods run: r²SCAN) used 15 vCPU-minutes.", "A calculation may also rest on runs that weren't added for it."]}}